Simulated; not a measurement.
{"step": "H in a bond of the channel → H on the interface's N, in a cell of charge +1", "site": "one of the stack's own N atoms", "place": "1.1 Å into the amorphous SiO₂ from interface 1, the Si face, (0001), of 4H-SiC under nitrided SiO₂", "stack": "nitrided SiO₂ on the polar faces of 4H-SiC", "series": ["a proton that crosses the interface in a stack of nitrided SiO₂ on the polar faces of 4H-SiC"], "model": "The clean cell has 283 atoms and is 11.1 × 11.1 Å in the plane. It repeats 15 Å of 4H-SiC and 12 Å of amorphous SiO₂, with no vacuum. In the plane the 4H-SiC has r²SCAN's lattice constant (a = 3.078 Å). The film is one small, fully bonded network of about 2.3 g/cm³, which stands in for the glass. It has five N atoms near interface 1, but its band edges and permittivity are taken as the pure oxide's. Interface 1 has six Si–O and five Si–N bonds to the film, with one C adatom on three Si. Interface 2 has three C–Si and three C–O bonds to the film, with eight threefold N atoms in place of C. The cell is one of 48 networks that were annealed by switching bonds under a model of springs, with three H atoms on chosen sorts of site. The learned potential PET-MAD relaxed the lowest, and r²SCAN chose among eight for a low energy, a clean gap, a small field in the channel and a usual density. The cell was aged until 47 anneals and pushes with PET-MAD proposed nothing that r²SCAN put 0.01 eV lower. r²SCAN then relaxed its atoms and its period. A real interface has many local structures, and this is only one.", "method": "Plane-wave PAW DFT in our DFT code, with waves that fade out about a cutoff of 510 eV and end at 561, the one k-point (¼, ¼, ¼) and 0.01 eV of Gaussian smearing. A model of springs sketched routes for this step, with its possible partners and the sides from which they meet. A learned potential followed those, and proposed 3 routes. The meta-GGA r²SCAN took a single point at each one's top, and relaxed the ends of each, with all atoms free in a fixed lattice. It ran a climbing-image nudged elastic band of five inner images on 1 of them. The screened hybrid HSE06 then relaxed that route's ends and band again. The values in the double range-separated hybrid HISS are single points on HSE06's structures. A charge's periodic images are removed by this study's own solution of Komsa and Pasquarello's model for layered dielectrics. A band edge is the bulk's in the same functional, lined up by the potential in its layer. Every functional's start, top and end were solved with a search for lower electronic states. This is one step at one site of one model, and another mechanism can be lower. The energies have no vibrations, tunnelling or temperature.", "known_errors": "Against 10 measured activation energies of H₂'s reaction with dangling bonds and of the H's loss, with zero-point terms, HSE06 was 0.35 eV off on average (16% of their size). That missed our marks, but beat predicting no change between like cases. The others' mean misses were: HISS 0.36 eV (17%), r²SCAN 0.39 eV (18%). At the Si and Ge of a channel, its barriers counted from H₂ in the gas were on average 0.33 eV too low (21%), and its energies to free an H atom 0.48 eV too high (18%). Some of the measured barriers count from H₂ dissolved in the oxide, which could move that first error by 0.1 eV (6%) either way. Those are all in Si, SiGe, SiC or SiO₂, and no other material's, passivant's or step's energy was checked. In 162 cases drawn at random, a wider search from another seed found a top over 0.1 eV lower in r²SCAN for 11, by up to 1.05 eV (65% of its barrier). In 124 cases, VASP's r²SCAN barrier on the same structures differed by 0.01 eV on average (0.9%).", "notes": ["In r²SCAN another route's end, with the products placed otherwise, lies 0.78 eV under this one's, so the barrier from there is that much higher."], "conventions": "The reaction energy is the end's less the start's. Each is this route's own local minimum, with the reactants or the products side by side, and their lowest form can lie well under it. Atoms keep their numbers in the clean stack, but for added ones and the site's own H, which follow those, and z runs across the layers. Each near atom is given in one periodic image, so a bond may cross the cell's edge. An IAO charge is an atom's charge in our DFT code's intrinsic atomic orbitals. This thin cell's gap is wider than the bulk's, so it can hold a carrier on atoms that it would leave in a thick layer.", "bonds_in_HSE06": {"broken": ["C154–H284", "Si168–H284"], "formed": ["C154–Si168", "N187–H284"]}, "barrier_eV": {"HSE06": 0.44, "HISS": 0.57, "r²SCAN": 0.46}, "reverse_barrier_eV": {"HSE06": 1.28, "HISS": 1.4, "r²SCAN": 1.22}, "reaction_energy_eV": {"HSE06": -0.85, "HISS": -0.83, "r²SCAN": -0.75}, "agreement_of_the_functionals": {"spread_of_the_barrier": "0.13 eV, or 30% of HSE06's barrier", "all_give_the_reaction_energy_one_sign": true}, "paths": {"HSE06": {"distance_along_it_angstrom": [0.0, 0.33, 0.69, 1.01, 1.4, 1.79, 2.11], "uncorrected_energy_eV": [0.0, 0.02, 0.14, 0.43, -0.33, -0.81, -0.88], "lengths_angstrom": {"C154–Si168": [2.36, 2.13, 1.99, 1.97, 1.97, 1.95, 1.94], "C154–Si170": [1.94, 2.01, 2.05, 1.97, 1.93, 1.9, 1.89], "C154–H284": [1.13, 1.13, 1.15, 1.38, 1.81, 2.19, 2.37], "Si168–H284": [1.74, 1.84, 2.06, 2.22, 2.43, 2.57, 2.67], "Si170–H284": [2.13, 1.96, 1.81, 1.76, 1.85, 2.08, 2.19], "N187–H284": [2.42, 2.17, 1.84, 1.46, 1.08, 1.03, 1.03]}}, "r²SCAN": {"distance_along_it_angstrom": [0.0, 0.34, 0.72, 1.12, 1.52, 1.85, 2.23], "uncorrected_energy_eV": [0.0, 0.03, 0.12, 0.45, -0.28, -0.69, -0.78], "lengths_angstrom": {"C154–Si168": [2.46, 2.23, 2.01, 1.97, 1.97, 1.96, 1.94], "C154–Si170": [1.93, 1.98, 2.07, 1.97, 1.93, 1.9, 1.89], "C154–H284": [1.14, 1.13, 1.14, 1.4, 1.84, 2.17, 2.38], "Si168–H284": [1.72, 1.79, 2.02, 2.22, 2.43, 2.55, 2.67], "Si170–H284": [2.17, 2.01, 1.83, 1.75, 1.86, 2.06, 2.19], "N187–H284": [2.5, 2.26, 1.93, 1.47, 1.08, 1.04, 1.03]}}}, "hydrogen's_vibrations_in_r²SCAN": {"moving_atoms_with_all_others_held": ["H284"], "harmonic_modes_per_cm": {"start": [580, 1217, 2468], "top": ["1296i", 1104, 1476], "end": [1050, 1221, 3142]}, "zero_point_energy_to_add_eV": {"barrier": {"H": -0.105, "D": -0.074}, "reverse_barrier": {"H": -0.176, "D": -0.124}, "reaction_energy": {"H": 0.071, "D": 0.05}}}, "rates": {"about": "Estimates as (kT/h) exp(−barrier/kT), with any zero-point term above, and with no entropy or tunnelling. They are for atoms that already lie as at that end, so the supply of a reactant isn't in them. A barrier under 0.15 eV has none, nor has a path with no top between its ends, or an end that is held or that lies over a dip. The isotope ratio is from the harmonic partition functions of the modes above. An error of 0.1 eV is a factor of 18 at 125 °C, and of 6 at 400 °C.", "forward at 125 °C": {"log10_per_second": {"HSE06": 8.7, "HISS": 7.0, "r²SCAN": 8.4}, "spread_in_decades": 1.7, "rate_over_that_with_D_for_every_moving_H": 2.7}, "forward at 400 °C": {"log10_per_second": {"HSE06": 10.6, "HISS": 9.7, "r²SCAN": 10.5}, "spread_in_decades": 0.9, "rate_over_that_with_D_for_every_moving_H": 1.9}, "reverse at 125 °C": {"log10_per_second": {"HSE06": -1.1, "HISS": -2.6, "r²SCAN": -0.3}, "spread_in_decades": 2.3, "rate_over_that_with_D_for_every_moving_H": 4.6}, "reverse at 400 °C": {"log10_per_second": {"HSE06": 4.9, "HISS": 4.0, "r²SCAN": 5.3}, "spread_in_decades": 1.3, "rate_over_that_with_D_for_every_moving_H": 2.5}}, "electrons_in_HSE06": {"gap of 4H-SiC, eV": 3.13, "start": {"iao_charges": {"H284": 0.18, "C154": -0.95, "Si170": 1.18, "N187": -1.12}, "localised orbitals over the valence edge of 4H-SiC": [{"eV": 2.95, "spin": "both", "filling": 0.0, "largest_shares": {"Si168": 0.16, "H284": 0.14, "C154": 0.11, "C181": 0.07}}]}, "top": {"iao_charges": {"H284": 0.3, "C154": -1.06, "Si170": 1.2, "N187": -1.05}}, "end": {"iao_charges": {"H284": 0.32, "C154": -1.06, "Si170": 1.14, "N187": -0.93}}}, "ends_in_HSE06": {"start": [{"atom": "H284", "bonds_angstrom": {"C154": 1.134, "Si168": 1.739}, "bond_angles_degrees": [108.4]}, {"atom": "C154", "bonds_angstrom": {"H284": 1.134, "Si167": 1.891, "Si170": 1.943, "Si139": 1.943}, "bond_angles_degrees": [83.4, 93.6, 110.7, 111.8, 112.1, 141.7]}, {"atom": "Si170", "bonds_angstrom": {"N187": 1.753, "C158": 1.855, "C157": 1.857, "C154": 1.943}, "bond_angles_degrees": [103.5, 104.4, 110.4, 110.4, 112.2, 115.3]}, {"atom": "N187", "bonds_angstrom": {"Si170": 1.753, "Si204": 1.753, "Si220": 1.761}, "bond_angles_degrees": [109.7, 121.5, 125.5]}], "end": [{"atom": "H284", "bonds_angstrom": {"N187": 1.032}}, {"atom": "C154", "bonds_angstrom": {"Si167": 1.876, "Si170": 1.887, "Si139": 1.924, "Si168": 1.939}, "bond_angles_degrees": [105.5, 105.5, 108.4, 109.3, 109.6, 118.2]}, {"atom": "Si170", "bonds_angstrom": {"C158": 1.848, "C157": 1.863, "N187": 1.882, "C154": 1.887}, "bond_angles_degrees": [97.4, 107.6, 110.8, 111.2, 113.9, 115.3]}, {"atom": "N187", "bonds_angstrom": {"H284": 1.032, "Si204": 1.864, "Si220": 1.869, "Si170": 1.882}, "bond_angles_degrees": [88.4, 90.7, 92.8, 109.0, 125.3, 125.7]}]}, "near_atoms_in_HSE06_angstrom": {"start": {"H284": [-0.58, 0.08, -0.46], "C154": [-0.22, -0.45, -1.4], "N187": [1.37, 0.12, 0.97], "Si170": [1.53, 0.14, -0.78], "Si168": [-2.04, 0.95, -0.85], "O237": [-0.37, -2.0, 0.85], "Si167": [-0.67, -2.17, -0.76], "Si220": [1.05, -1.52, 1.52], "Si204": [1.01, 1.52, 1.97], "O241": [0.52, 2.68, 0.92], "C158": [1.89, 1.85, -1.38], "C155": [-1.21, 2.55, -1.35], "Si173": [0.54, 2.98, -0.71], "O254": [-0.09, 0.94, 3.05], "C157": [2.71, -1.12, -1.48], "Si139": [-0.32, -0.35, -3.34], "C181": [-3.38, 0.36, 0.42], "N188": [2.29, -2.56, 0.91], "O225": [0.89, -1.46, 3.13], "C162": [0.56, -3.39, -1.42], "Si169": [2.25, -2.83, -0.83], "C151": [-2.42, -2.55, -1.27], "C127": [0.12, 1.37, -3.91], "O261": [2.11, 2.21, 2.93], "Si143": [1.85, 1.85, -3.3], "C125": [0.96, -1.6, -3.92], "Si142": [2.69, -1.1, -3.35], "Si175": [4.41, -0.63, -0.85]}, "top, those over 0.1 Å from the start": {"H284": [0.0, 0.0, 0.0], "C154": [-0.33, -0.35, -1.3], "N187": [1.15, 0.12, 0.9], "Si168": [-1.87, 0.81, -0.89]}, "end, those over 0.1 Å from the start": {"H284": [0.07, 0.17, 0.86], "C154": [-0.35, -0.37, -1.42], "N187": [1.1, 0.13, 0.96], "Si170": [1.39, 0.14, -0.89], "Si168": [-1.84, 0.77, -0.92], "Si220": [0.99, -1.64, 1.55], "Si204": [0.98, 1.64, 2.06]}}, "run_times": ["r²SCAN relaxation in our DFT code (283 atoms): 42 s on 16 vCPUs (AMD EPYC).", "r²SCAN single point with a search for lower states in our DFT code, 4 runs (283 to 284 atoms): 96 to 201 s each on 16 vCPUs (AMD EPYC).", "sketches of the reaction's routes from a model of springs: 4 s on 2 vCPUs (AMD EPYC).", "searches for saddles and their ends with a learned potential, and not DFT (284 atoms): 19 s on one shared H100.", "r²SCAN single point in our DFT code, 3 runs (284 atoms): 35 to 47 s each on 16 vCPUs (AMD EPYC).", "r²SCAN relaxation of a reaction's end in our DFT code, 6 runs (284 atoms): 62 to 95 s each on 16 vCPUs (AMD EPYC).", "r²SCAN elastic band in our DFT code (284 atoms): 579 s on 16 vCPUs (AMD EPYC).", "HSE06 relaxation in our DFT code (283 atoms): 272 s on 16 vCPUs (AMD EPYC).", "HSE06 single point with a search for lower states in our DFT code, 2 runs (283 to 284 atoms): 34 to 35 s each on one H100.", "HSE06 relaxation of a reaction's end in our DFT code (284 atoms): 19 s on one H200.", "HSE06 relaxation of a reaction's end in our DFT code (284 atoms): 228 s on 16 vCPUs (AMD EPYC).", "HSE06 elastic band in our DFT code (284 atoms): 69 s on one H200.", "HSE06 single point with a search for lower states in our DFT code, 2 runs (284 atoms): 31 to 36 s each on one H200.", "HISS single point with a search for lower states in our DFT code (284 atoms): 60 s on one H100.", "HISS single point with a search for lower states in our DFT code, 3 runs (283 to 284 atoms): 49 to 56 s each on one H200.", "r²SCAN displacements of hydrogen in our DFT code, 3 runs (284 atoms): 201 to 223 s each on 16 vCPUs (AMD EPYC)."]}